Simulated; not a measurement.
{"formula": "InGeTe3", "space_group": "R-3", "property": "point defect", "of": {"defect": "Sb on Te's site"}, "method": {"name": "HSE06 supercell at one k-point, with the atoms held where r²SCAN+rVV10 left them after a search in PBEsol, and corrected for its size", "program": "VASP 6.6.1, with our DFT code for the band gap and the permittivities, and pydefect 0.10.1 for the correction", "known_error": "Only two deep acceptors' levels were checked, which were 0.06 and 0.13 eV deeper than measured."}, "notes": ["Charges from +1 to −1 were calculated, in a supercell of 50 atoms whose images lie 10.9 Å apart. There, at one mean-value k-point, away from Γ, VASP relaxed ten defect structures with PBEsol, and then, with r²SCAN+rVV10, the best at each charge that the defect held. A relaxation stops, often at its first step in the second functional, once it is predicted to gain under 4 meV more in the first or 8 meV in the second, and that gain is counted. One that runs out of steps may have up to 50 meV left. The size correction (after Kumagai and Oba) uses a static permittivity of 10 to 22 by axis.", "Only the nearest neighbours are listed, so longer bonds may be left out.", "The remaining notes are on the crystal's structure and ground state.", "Without spin–orbit coupling, a narrow gap in r²SCAN+rVV10 of a compound of Sb, Te, Hg or Tl can be too wide as well as too narrow.", "With spin–orbit coupling a gap in r²SCAN+rVV10 is usually too narrow, so it needn't be nearer the real one than the gap without."], "values": {"host_band_gap_eV": 1.15, "stable_charges": [1, -1], "transition_levels": [{"charges": "+1/-1", "above_valence_band_eV": 0.69, "below_conduction_band_eV": 0.45}]}, "structure": {"cell": {"a": 7.144, "c": 21.591}, "sites": [["In", "6c", 0, 0, 0.1664], ["Ge", "6c", 0, 0, 0.4442], ["Te", "18f", 0.0012, 0.348, 0.4119]], "relaxed_in": "r²SCAN+rVV10", "starting_structure": "a calculated one from the Open Quantum Materials Database"}, "ground_state": {"method": "r²SCAN+rVV10", "program": "our DFT code", "energy_above_hull_meV_per_atom": 0, "magnetic_order": "none"}, "notes_on_the_results": {"notes": ["VASP then ran HSE06 on three of the defect's structures and on the perfect cell, with the atoms held. Those are the states that were stable in r²SCAN or might become so, and the hybrid hasn't tested any other charge. The valence-band top is the perfect cell's highest level, moved by r²SCAN's step from its k-point to the true top, and the gap of 1.1 eV is HSE06's by our DFT code. These values leave out spin–orbit coupling, which narrows the ground state's gap by 0.16 eV.", "As the Fermi level rises through the gap, the defect's charge goes from +1 to −1. (+1/−1) lies 0.69 eV above the valence-band top and 0.45 eV below the conduction-band bottom. It takes more than one electron at once (negative U), and there the charge 0 lies 0.29 eV higher.", "Counting from the valence-band top, the study from r²SCAN+rVV10's energies, in the same gap, has (+1/−1) at 0.60 eV.", "At a charge of −1, it has 1 Ge at 2.61 Å and 2 In at 2.90 Å, where Te had 1 Ge at 2.58 Å and 2 In at 3.01 Å. At a charge of +1, it has 1 In at 2.82 Å, 3 Te at 2.97 to 3.35 Å and 1 Ge at 3.25 Å, where Te had 1 Ge at 2.58 Å and 2 In at 3.01 Å (of which 1 In is now 4.33 Å away), and lies 1.6 Å off the site, and one Te atom has moved 1.0 Å towards the defect's site."]}, "run_times": {"this_property": ["Our DFT code, r²SCAN single point, 2 runs (10 atoms): 7 s (50 k-points) and 13 s (128 k-points) on 4 vCPUs (AMD EPYC).", "Our DFT code, r²SCAN single point with band energies, 2 runs (10 atoms, 81 k-points): 7 s (bands at 60 k-points) and 8 s (bands at 88 k-points) on 16 vCPUs (AMD EPYC).", "Our DFT code, r²SCAN single point with band energies, 5 runs (10 atoms): from 10 s (81 k-points, bands at 7 k-points) to 23 s (81 k-points, bands at 19 k-points) on 4 vCPUs, summing to 69 s.", "Our DFT code, HSE06 single point with band energies (10 atoms, 4×4×4 k-mesh, bands at 3 k-points): 1.7 min on 16 vCPUs (AMD EPYC).", "Our DFT code, r²SCAN DFPT Γ-point phonons, permittivity and Born charges with their ground state (10 atoms, 81 k-points, 9×9×9 k-mesh for the density and further k-points of its own for the field's response): 2.8 min on 16 vCPUs (AMD EPYC).", "pydefect, finite-size charge corrections, 11 runs: 2 to 3 s each on 4 vCPUs (AMD EPYC), summing to 23 s.", "Its runs, timed or not, include those on the perfect crystal, and the semilocal search for the defect's structures."]}}